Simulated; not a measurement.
{"formula": "C10H10BiN11", "space_group": "Cmc2_1", "property": "spin–orbit splittings at the band edges", "method": {"name": "r²SCAN with spin–orbit coupling", "program": "dft", "known_error": "In our tests on 11 semiconductors with no atom heavier than tellurium, r²SCAN's split-off energies were typically 5% under the measured ones (in Carrier and Wei, arXiv:cond-mat/0403409), while its gaps are usually too narrow, and its spin splittings have had only one test against measurement (Sakano et al., arXiv:1205.3005)."}, "notes": ["The bands, and so the gap, were made self-consistent with spin–orbit coupling, with no atom moved.", "Coordinates of k are in the reciprocal axes of the conventional cell.", "The remaining notes are on the crystal's structure and ground state.", "r²SCAN makes azides too stable beside N₂. So an azide can seem stable though the real one would release energy by giving off N₂.", "Without spin–orbit coupling, the gap in r²SCAN+rVV10 of a compound of Pb, Bi or Po can be far wider than the real one, as it is in PbTe and Bi₂Te₃.", "With spin–orbit coupling a gap in r²SCAN+rVV10 is usually too narrow, so it needn't be nearer the real one than the gap without."], "structure": {"cell": {"a": 21.804, "b": 10.509, "c": 6.215}, "sites": [["Bi", "4a", 0, 0.1356, 0.0114], ["C", "8b", 0.1076, 0.3088, 0.2732], ["C", "8b", 0.1466, 0.2693, 0.9347], ["C", "8b", 0.1609, 0.3703, 0.336], ["C", "8b", 0.2015, 0.3286, 0.9853], ["C", "8b", 0.2088, 0.3804, 0.1897], ["N", "4a", 0, 0.2605, 0.705], ["N", "4a", 0, 0.3743, 0.7362], ["N", "4a", 0, 0.4829, 0.7556], ["N", "8b", 0.0652, 0.0062, 0.8066], ["N", "8b", 0.1007, 0.2596, 0.0764], ["N", "8b", 0.115, 0.0209, 0.3766], ["N", "8b", 0.1628, 0.0489, 0.4377], ["H", "8b", 0.0695, 0.2971, 0.384], ["H", "8b", 0.1386, 0.2273, 0.7773], ["H", "8b", 0.1644, 0.4091, 0.4968], ["H", "8b", 0.238, 0.3349, 0.8678], ["H", "8b", 0.2513, 0.4277, 0.233]], "relaxed_in": "r²SCAN+rVV10", "starting_structure": "a measured one from the Crystallography Open Database"}, "values": {"r²SCAN_gap_without_the_coupling_eV": 3.16, "r²SCAN_gap_with_the_coupling_eV": 2.86, "valence_top_at": "near k = (0.08, 0.5, 0.29)", "conduction_bottom_at": "near k = (0, 0.33, 0)", "valence_spin_splitting_meV": 5, "conduction_spin_splitting_meV": 57, "conduction_spin_splitting_coefficient_α_eV_Å": 0.29}, "ground_state": {"method": "r²SCAN+rVV10", "program": "dft", "energy_above_hull_meV_per_atom": 345, "magnetic_order": "none"}, "notes_on_the_results": {"notes": ["Without the coupling, neither edge is a threefold level that lies clear of the other bands, so no split-off energy is given.", "Spins at the valence edge: the band's two branches lie 4.8 meV apart. The edge is a valley away from the k-points at which time reversal makes them meet, so it has no linear coefficient. Of such points the band comes nearest to the edge at the zone-boundary point k = (0.5, 0.5, 0), 42 meV lower, near which its branches part by 2αk, with α of 0.22 eV Å roughly along [0 1 0] and next to nothing across it.", "Spins at the conduction edge: the band's two branches lie 57 meV apart. The edge lies 0.175 Å⁻¹ from the zone-boundary point k = (0.5, 0.5, 0), where time reversal makes them meet, and 23 meV lower than the band there. Near that point they part by 2αk, with a linear coefficient α of 0.29 eV Å roughly along [0 1 0] and next to nothing across it. The edge's offset is partly in a direction with less splitting, and parts the levels only as 0.120 Å⁻¹ would at the largest α. The spins keep mostly to one axis, along [1 0 0]. Their component along it makes up 100% of their squared length, with each direction of k weighted by its splitting squared. Rashba's pattern makes up 49% of the spins' squared length, with the same weights."]}, "run_times": {"this_property": ["r²SCAN single point, 2 runs (64 atoms): 19 s (16 k-points) and 22 s (60 k-points) on 16 vCPUs (Intel Xeon).", "r²SCAN single point with band energies, 2 runs (64 atoms, 16 k-points): 43 s (bands at 59 k-points) and 45 s (bands at 39 k-points) on 16 vCPUs (Intel Xeon).", "r²SCAN+SOC single point with band energies (64 atoms, 16 k-points, with a search for the band edges over many further k-points): 4.5 min on 16 vCPUs (Intel Xeon).", "Together these used 1.8 vCPU-hours."]}}